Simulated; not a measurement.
{"title": "an adsorbed TaCl₂ taking Cl from the terrace, and leaving as TaCl₃, on Ta(110) with 1 Cl on the cell's terrace", "sort": "a metal adatom's uptake of a ligand, and its desorption", "process": "chemical etching, by neutral molecules or atoms in a vacuum, with no ions, light or solvent", "equation": "*TaCl₂ + *Cl → TaCl₃(g)", "notation": "A star marks an atom or group that is bound to the metal, and (g) one molecule in the gas. The adatom is written with every ligand that touches it, whether or not that also touches the terrace.", "surface": "Ta(110), with one Ta adatom as *TaCl₂, and 1 further Cl on the terrace in each cell (0.8 per nm²). A learned potential relaxed 240 arrangements, and DFT 3 of the lowest that have just those ligands on the adatom, a further Cl near it and a whole terrace. The lowest that kept those ligands and the terrace in DFT began the search for paths. But the energies count from a form that r²SCAN+rVV10 puts about 0.21 eV lower. It came from a later check, which compared the minima that DFT had already met with any new ones that a learned potential proposed and DFT relaxed, with the further Cl at any distance. Another may be lower still.", "series": [{"series": "A metal's adatom takes a ligand from the terrace and desorbs (the element that it takes: Cl; the atoms of that element that it already has: 2; its other ligands, which are O atoms: 0; the atoms of that element on the cell's terrace: 1)", "what_changes": "the metal and its face", "here": "Ta on Ta(110)"}, {"series": "A metal's adatom takes a ligand from the terrace and desorbs (the metal and its face: Ta on Ta(110); the atoms of that element that it already has: 2; its other ligands, which are O atoms: 0; the atoms of that element on the cell's terrace: 1)", "what_changes": "the element that it takes", "here": "Cl"}, {"series": "A metal's adatom takes a ligand from the terrace and desorbs (the metal and its face: Ta on Ta(110); the element that it takes: Cl; its other ligands, which are O atoms: 0; the atoms of that element on the cell's terrace: 1)", "what_changes": "the atoms of that element that it already has", "here": 2}, {"series": "A metal's adatom takes a ligand from the terrace and desorbs (the metal and its face: Ta on Ta(110); the element that it takes: Cl; the atoms of that element that it already has: 2; the atoms of that element on the cell's terrace: 1)", "what_changes": "its other ligands, which are O atoms", "here": 0}, {"series": "A metal's adatom takes a ligand from the terrace and desorbs (the metal and its face: Ta on Ta(110); the element that it takes: Cl; the atoms of that element that it already has: 2; its other ligands, which are O atoms: 0)", "what_changes": "the atoms of that element on the cell's terrace", "here": 1}], "method": {"slab": "The slab was cut from the bulk crystal, with 4 atomic layers. The lowest 2 are held at the bulk's places. For this record DFT relaxed all but the 32 held atoms of the slab's 68 (Ta₆₅Cl₃), in a periodic cell of 11.41 by 11.41 Å at 109° (1.23 nm²) that is 22.5 Å high.", "dft": "Plane-wave PAW DFT, with a cutoff of 510 eV (around which the plane waves fade out), a 3×3 mesh of k-points shifted from Γ by 0.5 and 0.5 of a step, Gaussian smearing of 0.2 eV and a dipole correction. Each gas is one molecule in a box, at the same cutoff. Structures were converged on r²SCAN+rVV10's own forces, to 0.03 eV/Å unless a doubt says otherwise, by our optimiser, in which a learned potential only chooses the next point. Each energy is then a single point with a search for lower electronic states, magnetic ones included. The values in rev-vdW-DF2 and RPBE are such single points on r²SCAN+rVV10's structures, and not those methods' own minima or saddles. RPBE has no dispersion term, so can put a state that dispersion binds, as it does a large adsorbed molecule, far too high.", "search": "Paths were searched with the potential PET-MAD (PET-MAD-S 1.6, learned from r²SCAN without spin), with D3(BJ) added. From 2 choices of reacting atoms it relaxed 95 poses with the bonds half made, tried to climb from 4 of them to saddles, and drove the bonds from 10 other starts, and found 10 paths, repeats included. The choices were of these sorts: with Cl pulled along the terrace; with Cl pulled off the terrace. 4 of the lowest paths were then tried in DFT. Each saddle has a negative curvature in DFT, and was followed down on both sides. A lower path, or another reaction altogether, may exist. Beside those counts, a second search from 22 new starts, with another learned potential, offered DFT two further paths. DFT's choice at that stage came from it. A further search with the first potential set a terrace's Cl down all around the group, and pulled it in from 8 places where it came to rest. That gave no path, or none that looked clearly better, for DFT to follow. The path from those searches leaves out a move of over 1 Å on the terrace. So a learned potential tried 270 hops, turns and uptakes, in search of a whole route, with any minima that the terrace's symmetry or an exchange of like atoms relates taken as one. DFT sized 1 route, by a few steps of relaxation at new minima, and across the proposed modes of new saddles. The record gives the best that DFT then followed, with each saddle converged and followed down on both sides. Not every saddle's vibrations were calculated, and at those without, only a few directions were tested for a second negative curvature.", "zero_point_terms": "They are harmonic, from the vibrations of 9 atoms at and around the reacting bonds, with all the others held.", "warnings": "The optimiser's points go through the program's interface for dynamics, which can warn of a trajectory's energy whenever the search jumps to an unrelated structure. A real change of electronic state at a given structure shows against its single point, and is then listed as a doubt."}, "known_errors": ["This sort of step hasn't been checked against measurements. In a related check of 14 measured bonds of H, O, Cl and I atoms to metals, r²SCAN+rVV10 overbound by a mean 12% (28% in the four with a halogen), where RPBE erred by 5%.", "In 25 such steps whose site and path were searched again, from other seeds and harder, the barrier moved by a mean 0.09 eV (16%). It fell by 0.1 to 0.2 eV in four, and rose by 0.1 to 0.5 eV in six. ", "Energies are electronic ones, extrapolated to no smearing, with no zero-point, thermal or entropy terms and no spin–orbit coupling. They hold for this slab and coverage, and the slab's size wasn't varied for this case.", "The adatom stands for one that a step edge, an ion or earlier etching has supplied, and the cost of making it isn't included. Real metals often etch through a thicker reacted layer, or as dimers and trimers, which weren't calculated."], "reacting_bonds": {"mechanism_searched": "The adatom binds one more Cl, which may also stay bound to the terrace. The path ends at the adsorbed TaCl₃, if that has a minimum, and the desorption is then given only as an energy.", "bonds_to_form": ["Ta65–Cl68"], "bonds_free_to_break_or_stay": ["Ta57–Cl68", "Ta58–Cl68", "Ta62–Cl68"]}, "outcome": "Three saddles were found on the path. The step's largest rise is from the surface before the step to the products apart. The barrier's saddle is that of the approach across the terrace, with the new bond's atoms still 4.5 Å apart. The new bond forms over another saddle than the barrier's, which r²SCAN+rVV10 puts at +0.57 eV from the surface before the step. At the path's end the new ligand is on 3 terrace atoms.", "values": [{"quantity": "barrier", "definition": "The energy of saddle 2 less that of the surface before the step. It's the path's largest rise from a minimum to a later saddle. Each method takes its own largest such value, among the sound states that it calculated, so in rev-vdW-DF2 and RPBE it's from the surface before the step to saddle 3.", "eV": {"r²SCAN+rVV10": 0.6, "rev-vdW-DF2": 0.61, "RPBE": 0.82}, "agreement": "The slab's 2 methods with dispersion span 0.01 eV, or 2% of r²SCAN+rVV10's value.", "zero_point_term_to_add_eV": {"r²SCAN+rVV10": -0.01}}, {"quantity": "reverse barrier", "definition": "The energy of saddle 3 less that of the path's end. It's the largest such rise on the way back from the path's end, from a minimum that has the new bond, and before any clearly lower one that lacks it.", "eV": {"r²SCAN+rVV10": 0.14, "rev-vdW-DF2": 0.14, "RPBE": 0.09}, "agreement": "The slab's 2 methods with dispersion span 0.00 eV, or 0% of r²SCAN+rVV10's value."}, {"quantity": "largest rise", "definition": "Each method's own largest rise from one state to a later one, between the reactants and the products, among the states that it calculated. In r²SCAN+rVV10 it's from the surface before the step to the products apart.", "eV": {"r²SCAN+rVV10": 5.94, "rev-vdW-DF2": 5.55, "RPBE": 4.12}, "agreement": "The slab's 2 methods with dispersion span 0.39 eV, or 7% of r²SCAN+rVV10's value.", "zero_point_term_to_add_eV": {"r²SCAN+rVV10": -0.03}}, {"quantity": "reaction energy", "definition": "The energy of the products apart less that of the surface before the step. It's negative where the step releases energy. The surface after was relaxed from an earlier path's end, and may not be in its lowest form.", "eV": {"r²SCAN+rVV10": 5.94, "rev-vdW-DF2": 5.55, "RPBE": 4.12}, "agreement": "The slab's 2 methods with dispersion agree on the sign, and span 0.39 eV, or 7% of r²SCAN+rVV10's value. RPBE, without dispersion, has the same sign as r²SCAN+rVV10.", "zero_point_term_to_add_eV": {"r²SCAN+rVV10": -0.03}}, {"quantity": "reaction energy before anything leaves", "definition": "The energy of the path's end less that of the surface before the step. The path's end may not be the adsorbed product's lowest form.", "eV": {"r²SCAN+rVV10": 0.43, "rev-vdW-DF2": 0.47, "RPBE": 0.73}, "agreement": "The slab's 2 methods with dispersion agree on the sign, and span 0.04 eV, or 9% of r²SCAN+rVV10's value. RPBE, without dispersion, has the same sign as r²SCAN+rVV10.", "zero_point_term_to_add_eV": {"r²SCAN+rVV10": 0.0}}, {"quantity": "desorption energy of what leaves", "definition": "The energy of the products apart less that of the path's end. It includes the surface's relaxation afterwards, and no barrier to it was searched for. The path's end may not be the adsorbed product's lowest form.", "eV": {"r²SCAN+rVV10": 5.51, "rev-vdW-DF2": 5.08, "RPBE": 3.39}, "agreement": "The slab's 2 methods with dispersion agree on the sign, and span 0.43 eV, or 8% of r²SCAN+rVV10's value. RPBE, without dispersion, has the same sign as r²SCAN+rVV10.", "zero_point_term_to_add_eV": {"r²SCAN+rVV10": -0.04}}], "rate_constants": {"about": "log₁₀ of rates in s⁻¹ over one saddle at one site, by harmonic transition-state theory. Each takes its method's energies, and r²SCAN+rVV10's quantum vibrations of the atoms that the zero-point terms cover, with those under 50 cm⁻¹ raised to that. The spread is that of the methods with dispersion. It isn't the whole error, since tunnelling, other paths, anharmonic motion and the other atoms' entropy are left out. None is given where a barrier is too low for the theory, or from a molecule that the method binds by under 3kT. They haven't been checked against measurements, and aren't rates of growth or etching.", "tables": [{"of": "From the surface before the step over saddle 2. The products lie above this saddle, so the whole step can be far slower. In RPBE another of the path's rises is larger, so there the step can be slower than this.", "rates": [{"celsius": 25, "log10_per_second": {"r²SCAN+rVV10": 2.5, "rev-vdW-DF2": 2.6, "RPBE": 0.4}, "spread_in_decades": 0.1}, {"celsius": 250, "log10_per_second": {"r²SCAN+rVV10": 6.8, "rev-vdW-DF2": 6.9, "RPBE": 5.6}, "spread_in_decades": 0.1}, {"celsius": 600, "log10_per_second": {"r²SCAN+rVV10": 9.1, "rev-vdW-DF2": 9.2, "RPBE": 8.4}, "spread_in_decades": 0.1}]}]}, "notes": ["A separate search found no form of the adsorbed product that lies more than 0.05 eV below the path's end in r²SCAN+rVV10."], "states": {"about": "All of these are r²SCAN+rVV10's, unless a key names another method. An atom's number is its place in the cell, and a bonded neighbour is any atom within about 1.3 times the sum of the covalent radii, which at a saddle can be a mere contact. Energies count from the surface before the step, with any arriving gas far away. An imaginary wavenumber is from DFT's curvature along a direction that the optimiser's model gave, so its size is a lower limit. Where a molecule has no bound empty level, its LUMO is a state of its box. A d band's centre is taken from 10 eV below the Fermi level to 5 eV above. The dipole is the whole cell's, and is positive where its positive end is on top.", "in_order": [{"state": "the surface before the step", "is": "a minimum", "energy_eV": 0.0, "lengths_Å": {"Ta65–Cl68": 5.28, "Ta57–Cl68": 3.38, "Ta58–Cl68": 2.56, "Ta62–Cl68": 4.63}, "bonded_neighbours_Å": {"Ta57": "10 Ta at 2.75 to 3.32", "Ta58": "Cl68 2.56, 10 Ta at 2.80 to 3.45", "Ta62": "Cl66 2.54, 11 Ta at 2.85 to 3.46", "Ta65": "Cl67 2.40, Cl66 2.40, Ta50 2.67, Ta61 2.68, Ta49 2.97, Ta62 2.99", "Cl68": "Ta53 2.54, Ta58 2.56, Ta54 2.65"}, "bader_charges_e": {"Ta57": -0.08, "Ta58": 0.08, "Ta62": 0.32, "Ta65": 0.57, "Cl68": -0.72}, "work_function_eV": 4.51, "d_band_centres_from_the_fermi_level_eV": {"Ta57": 0.56, "Ta58": 0.56, "Ta62": 0.59, "Ta65": 0.53}, "dipole_e_Å": 0.35}, {"state": "the path's start", "is": "a minimum", "energy_eV": 0.0, "lengths_Å": {"Ta65–Cl68": 5.28, "Ta57–Cl68": 3.38, "Ta58–Cl68": 2.56, "Ta62–Cl68": 4.63}}, {"state": "saddle 1", "is": "a saddle", "energy_eV": 0.29, "lengths_Å": {"Ta65–Cl68": 5.06, "Ta57–Cl68": 3.41, "Ta58–Cl68": 2.58, "Ta62–Cl68": 4.64}, "angles_deg": {"Ta57–Cl68–Ta65": 133, "Ta58–Cl68–Ta65": 126, "Ta62–Cl68–Ta65": 157}, "imaginary_wavenumber_per_cm": 91, "bonded_neighbours_Å": {"Ta57": "10 Ta at 2.77 to 3.31", "Ta58": "Cl68 2.58, 10 Ta at 2.78 to 3.42", "Ta62": "Cl66 2.54, 11 Ta at 2.78 to 3.43", "Ta65": "Cl67 2.38, Cl66 2.45, Ta50 2.63, Ta61 2.69, Ta49 2.86, Ta62 3.19", "Cl68": "Ta53 2.55, Ta58 2.58, Ta54 2.62"}, "bader_charges_e": {"Ta57": -0.06, "Ta58": 0.06, "Ta62": 0.22, "Ta65": 0.53, "Cl68": -0.73}, "work_function_eV": 4.4, "dipole_e_Å": 0.42}, {"state": "intermediate 1", "is": "a minimum", "energy_eV": 0.12, "lengths_Å": {"Ta65–Cl68": 5.06, "Ta57–Cl68": 3.37, "Ta58–Cl68": 2.58, "Ta62–Cl68": 4.66}, "other_bonds_since_the_reactants": "Ta50–Cl66 and Ta51–Cl66 formed"}, {"state": "saddle 2", "is": "a saddle", "energy_eV": 0.6, "lengths_Å": {"Ta65–Cl68": 4.51, "Ta57–Cl68": 2.51, "Ta58–Cl68": 2.5, "Ta62–Cl68": 3.37}, "angles_deg": {"Ta57–Cl68–Ta65": 76, "Ta58–Cl68–Ta65": 102, "Ta62–Cl68–Ta65": 46}, "imaginary_wavenumber_per_cm": 89, "bonded_neighbours_Å": {"Ta57": "Cl68 2.51, 10 Ta at 2.80 to 3.31", "Ta58": "Cl68 2.50, 10 Ta at 2.78 to 3.38", "Ta62": "Cl66 2.57, 11 Ta at 2.80 to 3.37", "Ta65": "Cl67 2.37, Cl66 2.51, Ta50 2.64, Ta61 2.67, Ta49 2.84, Ta62 3.22", "Cl68": "Ta58 2.50, Ta57 2.51"}, "bader_charges_e": {"Ta57": 0.16, "Ta58": 0.15, "Ta62": 0.2, "Ta65": 0.46, "Cl68": -0.71}, "work_function_eV": 4.34, "dipole_e_Å": 0.46, "other_bonds_since_the_reactants": "Ta50–Cl66 and Ta51–Cl66 formed, and Ta53–Cl68 and Ta54–Cl68 parted"}, {"state": "intermediate 2", "is": "a minimum", "energy_eV": 0.38, "lengths_Å": {"Ta65–Cl68": 3.93, "Ta57–Cl68": 2.56, "Ta58–Cl68": 2.53, "Ta62–Cl68": 2.63}, "bonded_neighbours_Å": {"Ta57": "Cl68 2.56, 10 Ta at 2.75 to 3.33", "Ta58": "Cl68 2.53, 10 Ta at 2.74 to 3.31", "Ta62": "Cl66 2.58, Cl68 2.63, 11 Ta at 2.84 to 3.35", "Ta65": "Cl67 2.37, Cl66 2.51, Ta50 2.62, Ta61 2.71, Ta49 2.79, Ta62 3.27", "Cl68": "Ta58 2.53, Ta57 2.56, Ta62 2.63"}, "bader_charges_e": {"Ta57": 0.08, "Ta58": 0.13, "Ta62": 0.34, "Ta65": 0.48, "Cl68": -0.73}, "work_function_eV": 4.32, "dipole_e_Å": 0.48, "other_bonds_since_the_reactants": "Ta50–Cl66 and Ta51–Cl66 formed, and Ta53–Cl68 and Ta54–Cl68 parted"}, {"state": "saddle 3", "is": "a saddle", "energy_eV": 0.57, "lengths_Å": {"Ta65–Cl68": 3.3, "Ta57–Cl68": 2.5, "Ta58–Cl68": 3.04, "Ta62–Cl68": 2.55}, "angles_deg": {"Ta57–Cl68–Ta65": 115, "Ta58–Cl68–Ta65": 131, "Ta62–Cl68–Ta65": 70}, "imaginary_wavenumber_per_cm": 81, "bonded_neighbours_Å": {"Ta57": "Cl68 2.50, 10 Ta at 2.70 to 3.48", "Ta58": "10 Ta at 2.78 to 3.30, Cl68 3.04", "Ta62": "Cl68 2.55, Cl66 2.61, 11 Ta at 2.81 to 3.48", "Ta65": "Cl67 2.36, Cl66 2.52, Ta50 2.61, Ta61 2.72, Ta49 2.77, Ta62 3.41", "Cl68": "Ta57 2.50, Ta62 2.55, Ta61 2.96, Ta58 3.04"}, "bader_charges_e": {"Ta57": 0.04, "Ta58": -0.03, "Ta62": 0.29, "Ta65": 0.53, "Cl68": -0.73}, "work_function_eV": 4.3, "dipole_e_Å": 0.49, "other_bonds_since_the_reactants": "Ta50–Cl66, Ta51–Cl66 and Ta61–Cl68 formed, and Ta53–Cl68 and Ta54–Cl68 parted"}, {"state": "the path's end", "is": "a minimum", "energy_eV": 0.43, "lengths_Å": {"Ta65–Cl68": 2.59, "Ta57–Cl68": 2.69, "Ta58–Cl68": 3.65, "Ta62–Cl68": 2.61}, "bonded_neighbours_Å": {"Ta57": "Cl68 2.69, 10 Ta at 2.70 to 3.33", "Ta58": "10 Ta at 2.77 to 3.31", "Ta62": "Cl68 2.61, Cl66 2.62, 11 Ta at 2.83 to 3.41", "Ta65": "Cl67 2.35, Cl66 2.59, Cl68 2.59, Ta50 2.67, Ta61 2.67, Ta49 2.82, Ta62 3.37", "Cl68": "Ta65 2.59, Ta62 2.61, Ta61 2.67, Ta57 2.69"}, "bader_charges_e": {"Ta57": -0.01, "Ta58": -0.1, "Ta62": 0.27, "Ta65": 0.67, "Cl68": -0.76}, "work_function_eV": 4.31, "dipole_e_Å": 0.49, "other_bonds_since_the_reactants": "Ta50–Cl66, Ta51–Cl66 and Ta61–Cl68 formed, and Ta53–Cl68 and Ta54–Cl68 parted"}, {"state": "the surface after the step", "is": "a minimum", "bonded_neighbours_Å": {"Ta57": "10 Ta at 2.78 to 3.29", "Ta58": "10 Ta at 2.77 to 3.30", "Ta62": "10 Ta at 2.78 to 3.29"}, "bader_charges_e": {"Ta57": -0.13, "Ta58": -0.13, "Ta62": -0.13}, "work_function_eV": 4.98, "dipole_e_Å": 0.04}, {"state": "the leaving gas", "is": "a molecule of TaCl₃", "lengths_Å": {"Ta65–Cl68": 2.25}, "bonded_neighbours_Å": {"Ta65": "Cl66 2.24, Cl68 2.25, Cl67 2.25", "Cl68": "Ta65 2.25"}, "bader_charges_e": {"Ta65": 1.7, "Cl68": -0.57}, "homo_lumo_gap_eV": {"r²SCAN+rVV10": 1.73}}]}, "structures": {"about": "Positions in Å of the reacting groups and the atoms that hold them, with the vacuum along +z. The minima and saddles are r²SCAN+rVV10's. The slab is periodic in its plane, so two bonded atoms may be printed a cell apart.", "the path's start": "Ta49 3.79 5.33 13.09; Ta50 2.88 8.11 12.83; Ta51 1.84 10.76 12.87; Ta53 6.68 5.27 12.93; Ta54 5.70 8.12 12.91; Ta57 -1.90 5.37 12.86; Ta58 -2.87 8.16 12.95; Ta61 0.94 5.36 12.85; Ta62 -0.03 8.10 13.12; Ta65 1.93 6.74 14.93; Cl66 0.03 8.02 15.66; Cl67 3.84 5.46 15.63; Cl68 -4.20 6.95 14.76", "saddle 1": "Ta49 3.80 5.33 13.03; Ta50 2.92 8.12 12.85; Ta51 1.85 10.85 12.87; Ta53 6.71 5.26 12.93; Ta54 5.68 8.10 12.93; Ta57 -1.89 5.38 12.89; Ta58 -2.86 8.14 12.94; Ta61 0.92 5.35 12.87; Ta62 -0.08 8.02 13.01; Ta65 2.11 6.67 14.90; Cl66 0.84 8.73 15.27; Cl67 3.89 5.28 15.63; Cl68 -4.25 6.97 14.77", "saddle 2": "Ta49 3.86 5.33 13.04; Ta50 2.93 8.06 12.89; Ta51 1.90 10.80 12.91; Ta53 6.70 5.33 12.86; Ta54 5.72 8.07 12.88; Ta57 -1.91 5.32 12.99; Ta58 -2.89 8.18 12.95; Ta61 0.91 5.32 12.85; Ta62 -0.01 8.03 12.95; Ta65 2.10 6.56 14.90; Cl66 1.37 8.97 14.90; Cl67 3.74 5.04 15.66; Cl68 -2.40 6.79 14.97", "saddle 3": "Ta49 3.83 5.32 13.00; Ta50 2.96 8.08 12.88; Ta51 1.90 10.81 12.91; Ta53 6.73 5.34 12.88; Ta54 5.75 8.06 12.90; Ta57 -1.98 5.29 12.92; Ta58 -2.88 8.09 12.91; Ta61 0.94 5.35 12.94; Ta62 -0.01 8.15 12.97; Ta65 2.31 6.60 14.93; Cl66 1.49 8.98 14.94; Cl67 4.01 5.13 15.64; Cl68 -0.98 6.63 14.78", "the path's end": "Ta49 3.87 5.33 13.03; Ta50 2.94 8.06 12.88; Ta51 1.89 10.81 12.91; Ta53 6.76 5.35 12.90; Ta54 5.71 8.04 12.89; Ta57 -1.95 5.37 12.91; Ta58 -2.93 8.11 12.89; Ta61 0.98 5.30 12.88; Ta62 -0.09 8.13 12.99; Ta65 2.16 6.54 14.93; Cl66 1.46 9.03 14.89; Cl67 3.97 5.25 15.68; Cl68 -0.42 6.37 14.89"}, "run_times": ["search for an adatom's site with the learned potential PET-MAD and D3(BJ), 2 runs (68 atoms): 391 to 443 s each on 16 vCPUs (AMD EPYC).", "r²SCAN+rVV10 relaxation, with the learned potential PET-MAD choosing the steps, 11 runs (64 to 68 atoms): 236 to 795 s each on 16 vCPUs (AMD EPYC, AMD EPYC 9755, Intel Xeon, Intel Xeon 6975P-C, Intel Xeon Platinum 8488C).", "r²SCAN+rVV10 single point, with a search for lower electronic states, 22 runs (64 to 68 atoms): 915 to 3,291 s each on 16 vCPUs (AMD EPYC, AMD EPYC 9755, Intel Xeon, Intel Xeon 6975P-C).", "r²SCAN+rVV10 relaxations of a molecule in the DFT code, from several shapes and spins (4 atoms): 2,473 s on 8 vCPUs (Intel Xeon).", "search for the step's paths with the learned potential PET-MAD and D3(BJ), 2 runs (68 atoms): 652 to 936 s each on 16 vCPUs (AMD EPYC, Intel Xeon).", "starts for a second search with the learned potential PET-MAD and D3(BJ), 2 runs (68 atoms): 196 to 343 s each on 8 vCPUs (AMD EPYC).", "searches for saddles and their ends with a learned potential, and not DFT, 7 runs (68 atoms): 22 to 152 s each on one shared H100.", "single points on a second search's paths with the learned potential PET-MAD and D3(BJ), 2 runs (68 atoms): 51 to 53 s each on 4 vCPUs (AMD EPYC, Intel Xeon).", "r²SCAN+rVV10 search for saddles and their ends in the DFT code, with the learned potential PET-MAD choosing the steps, 3 runs (68 atoms): 4,360 to 6,456 s each on 16 vCPUs (AMD EPYC, Intel Xeon).", "r²SCAN+rVV10 relaxation of a molecule in the DFT code, with the learned potential PET-MAD choosing the steps, 3 runs (4 atoms): 103 to 443 s each on 8 vCPUs (AMD EPYC, Intel Xeon).", "r²SCAN+rVV10 single point of a molecule in the DFT code, with a search for lower electronic states, 3 runs (4 atoms): 88 to 212 s each on 8 vCPUs (AMD EPYC, Intel Xeon).", "rev-vdW-DF2 single point of a molecule in the DFT code, with a search for lower electronic states (4 atoms): 630 s on 8 vCPUs (Intel Xeon).", "RPBE single point of a molecule in the DFT code, with a search for lower electronic states (4 atoms): 341 s on 8 vCPUs (Intel Xeon).", "rev-vdW-DF2 single point, with a search for lower electronic states, 3 runs (68 atoms): 722 to 999 s each on 16 vCPUs (AMD EPYC, AMD EPYC 9755).", "RPBE single point, with a search for lower electronic states, 3 runs (68 atoms): 604 to 1,119 s each on 16 vCPUs (AMD EPYC, AMD EPYC 9755).", "rev-vdW-DF2 single points on 3 structures in the DFT code, with a search for lower electronic states, 2 runs (68 atoms): 1,126 to 3,337 s each on 32 vCPUs (Intel Xeon).", "RPBE single points on 3 structures in the DFT code, with a search for lower electronic states, 2 runs (68 atoms): 931 to 1,551 s each on 32 vCPUs (AMD EPYC, Intel Xeon).", "r²SCAN+rVV10 force constants by finite differences in the DFT code, 10 runs (64 to 68 atoms): 2,124 to 6,481 s each on 16 vCPUs (AMD EPYC 9755, Intel Xeon, Intel Xeon 6975P-C).", "r²SCAN+rVV10 force constants by finite differences in the DFT code (4 atoms): 291 s on 8 vCPUs (Intel Xeon).", "search for paths from an adatom's other sides with the learned potential PET-MAD and D3(BJ) (68 atoms): 1,380 s on 16 vCPUs (AMD EPYC).", "relaxations with a learned potential, and not DFT (68 atoms): 1 s on one shared H100.", "r²SCAN+rVV10 rough relaxation of a proposed saddle across its mode in the DFT code, with the learned potential PET-MAD choosing the steps, 3 runs (68 atoms): 294 to 296 s each on 16 vCPUs (AMD EPYC 9755).", "r²SCAN+rVV10 rough relaxation of a proposed minimum in the DFT code, with the learned potential PET-MAD choosing the steps, 2 runs (68 atoms): 290 to 295 s each on 16 vCPUs (AMD EPYC 9755).", "rev-vdW-DF2 single points on 4 structures in the DFT code, with a search for lower electronic states (68 atoms): 4,403 s on 16 vCPUs (AMD EPYC 9755).", "RPBE single points on 4 structures in the DFT code, with a search for lower electronic states (68 atoms): 4,635 s on 16 vCPUs (AMD EPYC 9755)."]}